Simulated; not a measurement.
{"formula": "GdCoGa2", "space_group": "Cmmm", "property": "orbital make-up of the electronic states", "method": {"name": "r²SCAN, with Löwdin's projections of the states", "program": "our DFT code", "known_error": "In our tests on 61 crystals, our DFT code and VASP agreed within 0.05 eV on a centre and 1 point on a share nine times in ten, but another choice of orbitals often changes a share by 10 to 60% of itself, and typically moves a centre by 0.1 eV, or by 0.3 for an early metal's d and 0.7 for a metal's p."}, "notes": ["Our DFT code projects the states on free atoms' orbitals, made orthogonal by Löwdin's method, and our own script averages over energy, so counts and shares are approximate.", "A shell's centre is the mean energy of the middle 80% of its filled states, over all its element's atoms, and its marks are the means around their 10% and 90% points. Its count includes its share of the bonds, so a formally empty shell has one too.", "r²SCAN puts Gd's filled 4f states about 3 eV too high, and its empty ones too low.", "Energies are from the Fermi level, and states are counted down to −12 eV, or −17 for Gd 5d, Ga 4s and Ga 4p. A shell may have gaps between its marks, so its centre is a mean and needn't be a level. Weight in a distant band can pull a mark far out, and the centre too.", "Densities of states are of both spins, and are converged to about 5%, except beside narrow peaks and in dips. Those at the Fermi level are averaged over about 0.1 eV, so beside a steep edge they take in its tail.", "The rest of the states lies in shells that aren't named, such as most elements' outer s, or in no orbital, as between the atoms. Most metals' empty p shells aren't projected on, so their neighbours' counts and shares take in part of that weight.", "The d shell of Gd is wide enough to take in part of the neighbours' states, so its weight in the filled states and at the Fermi level can be too high.", "These states are calculated without spin–orbit coupling, which would split Gd 4f.", "The remaining notes are on the crystal's structure and ground state.", "r²SCAN puts the magnetic metals Cr, Fe and Co too low in energy beside many of their compounds, so one that has been made can seem unstable, most of all where that element is among its competing phases.", "r²SCAN can give a metal moments that are too large, or that the real one lacks, and can choose the wrong order."], "caution": "The crystal's structure or ground state is in some doubt; see the notes after the results.", "structure": {"cell": {"a": 4.09, "b": 17.634, "c": 4.046}, "sites": [["Gd", "4i", 0, 0.3558, 0], ["Co", "4j", 0, 0.0731, 0.5], ["Ga", "2a", 0, 0, 0], ["Ga", "2c", 0.5, 0, 0.5], ["Ga", "4j", 0, 0.2085, 0.5]], "relaxed_in": "r²SCAN", "starting_structure": "a calculated one from the Materials Project"}, "values": {"filled_shells": {"Gd 5d": {"electrons_per_atom": 2.1, "centre_eV": -2.28, "lower_mark_eV": -6.7, "upper_mark_eV": -0.4}, "Gd 4f": {"electrons_per_atom": 7.0, "centre_eV": -5.23, "lower_mark_eV": -5.3, "upper_mark_eV": -5.2}, "Co 3d": {"electrons_per_atom": 7.9, "centre_eV": -1.84, "lower_mark_eV": -3.3, "upper_mark_eV": -0.6}, "Ga 4s": {"electrons_per_atom": 1.1, "centre_eV": -6.64, "lower_mark_eV": -9.1, "upper_mark_eV": -3.0}, "Ga 4p": {"electrons_per_atom": 2.3, "centre_eV": -2.74, "lower_mark_eV": -6.9, "upper_mark_eV": -0.6}}, "states_at_the_fermi_level_per_eV_per_atom": 0.56, "mean_states_per_eV_per_atom_in_ranges_from_the_fermi_level": {"−1.5 to 0 eV": 1.01, "−0.3 to 0 eV": 0.54, "0 to 0.3 eV": 0.56, "0 to 1.5 eV": 0.56}, "shares_at_the_fermi_level_percent": {"Co 3d": 37, "Ga 4p": 30, "Gd 5d": 26, "Gd 4f": 2, "Ga 4s": 1, "the rest": 4}, "states_at_the_fermi_level_per_eV_per_atom_of_its_element": {"Gd 5d": 0.58, "Gd 4f": 0.035, "Co 3d": 0.84, "Ga 4s": 0.012, "Ga 4p": 0.34}}, "ground_state": {"method": "r²SCAN", "program": "our DFT code", "energy_above_hull_meV_per_atom": 49, "magnetic_order": "antiferromagnetic"}, "notes_on_the_results": {"notes": ["Within 1.5 eV of the Fermi level the density of states, per eV and atom and averaged over about 0.1 eV, is highest (1.66) at −1.10 eV. It stays above half of that from −1.98 to −0.53 eV, which reaches beyond those 1.5 eV. Within 1.5 eV of the Fermi level it is lowest (0.47) at +0.75 eV.", "The remaining notes are on the crystal's structure and ground state.", "In its magnetic order, a distortion strains the crystal by up to 0.2% and shifts atoms by up to 0.01 Å, which is averaged out in the structure that is given."]}, "run_times": {"this_property": ["Our DFT code, r²SCAN single point with density of states (16 atoms, 144 k-points, 1,152-point k-mesh for the density of states, spin-polarised): 6.0 min on 16 vCPUs (AMD EPYC)."]}}